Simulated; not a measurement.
{"material": "Nb₆C₅ on ZnS(110)", "family": "metallic compounds on III–V and II–VI semiconductors", "design": {"semiconductor": "ZnS", "face": "(110)", "contact": "Nb6C5"}, "name": "Nb₆C₅ on ZnS(110)", "semiconductor": "ZnS", "semiconductor_face": "(110)", "contact": "Nb6C5", "contact_structure": "relaxed from COD 1536531", "contact_space_group": "C2/m", "spin": "none, so any magnetic order is left out", "terminating_element": null, "segregated_element": null, "method": "Periodic cells of alternating semiconductor and contact, each with two interfaces and its own orientation of the contact, which takes the strain. The learned potential PET-MAD chose each cell's endings and arrangement. Our DFT code then relaxed all but the semiconductor's middle in r²SCAN (PAW, 480 eV). A barrier joins r²SCAN's Fermi level to the bulk's HSE06 band edges through the electrostatic potential in that middle, with spin–orbit coupling in the valence edge. It and the interface energy are means of the cell's two interfaces. The interface energy is against the bulk semiconductor and the strained contact, whose strain energy is the learned potential's, at the chemical potentials given, which are in the middle of any range that is left free, and against the pure element for any added atoms. That with no reservoir has each cell at the potentials that favour it least, of those that the two crystals allow. A relaxation has settled once its forces are under 0.12 eV/Å and the next step promises under 0.03 eV, or once they are under 0.35 eV/Å and two steps have gained under 0.03 eV.", "check_against_measurements": {"summary": "This method failed its comparison with measurements on such contacts. Against 47 published barriers of cleanly laid contacts on III–V crystals, nearly all pure metals and two on an antimony-covered face, it was 0.30 eV off (root mean square), and 0.19 eV too low on average. The difference between two contacts on one crystal was 0.22 eV off, which is worse than the 0.17 eV of predicting none, though the difference between two semiconductors under one metal did beat that. These compounds, the ordered alloys and interface energies are unchecked. So these values are this method's, and aren't known to be a real contact's.", "properties": {}}, "notes": ["every interface is clean and at 0 K; the search lets the outer 3 to 4 Å of each crystal mix, which for a reactive metal can take up most or all of the contact, as that may be only 11 Å thick", "the search is short and can miss the lowest arrangement, and the barriers have no image lowering or band bending", "the k-mesh is shifted to leave out the zone's centre, so states at a band's very edge aren't sampled; a negative barrier means that the Fermi level lies in the band, and its size is rough", "VASP supplied the band edges' small steps from the k-mesh to the true extrema, and the spin–orbit shift", "the comparison with measurements above has no II–VI crystal; in a separate one, electron barriers on ZnS, ZnTe and CdTe were nearly 0.4 eV too low"], "caution": "Some of these results are doubtful; see the notes after them.", "electron_barrier_eV": 1.16, "hole_barrier_eV": 2.2, "hse06_band_gap_eV": 3.36, "interface_energy_J_per_m2": 0.85, "interface_energy_with_no_reservoir_J_per_m2": 1.9, "values_are": "means over the cells", "cells_without_a_result": 0, "barrier_standard_error_eV": 0.2, "barrier_standard_error_is": "from the difference between a cell's two interfaces", "chemical_potentials_against_the_elements_eV": {"Zn": -0.98, "S": -0.98, "Nb": -0.69, "C": -0.83}, "cells": [{"contact_face": "(001)", "contact_strains_percent": [0.4, -1.9], "area_angstrom2": 102.6, "formula": "C52Nb72S68Zn62", "electron_barrier_eV": 1.21, "hole_barrier_eV": 2.15, "interface_energy_J_per_m2": 0.75, "rough_electron_barriers_at_the_semiconductors_upper_and_lower_faces_from_the_field_in_its_middle_eV": [1.04, 1.38], "k_mesh": [6, 2, 1], "largest_force_eV_per_angstrom": 0.067, "relaxation_settled": true, "thickest_mixed_layer_angstrom": 0.0, "contact_atoms": 124, "contact_atoms_over_3.6_angstrom_from_the_semiconductors": 76, "structure_from_the_learned_potential": {"lattice_angstrom": [[0.0, 5.388, 0.0], [-19.049, 0.0, 0.0], [8.721, -2.352, 40.099]], "species": ["Nb", "Nb", "Nb", "Nb", "Nb", "Nb", "Nb", "Nb", "Nb", "Nb", "Nb", "Nb", "C", "C", "C", "C", "C", "C", "C", "C", "C", "C", "C", "C", "Nb", "Nb", "Nb", "Nb", "Nb", "Nb", "Nb", "Nb", "Nb", "Nb", "Nb", "Nb", "S", "S", "S", "S", "S", "S", "S", "Zn", "Zn", "Zn", "S", "S", "Zn", "Zn", "Zn", "S", "S", "S", "Zn", "Zn", "Zn", "Zn", "S", "Zn", "Zn", "Zn", "S", "S", "S", "S", "S", "S", "S", "S", "S", "Zn", "Zn", "Zn", "Zn", "Zn", "S", "S", "S", "S", "S", "Zn", "Zn", "Zn", "Zn", "Zn", "S", "S", "S", "S", "S", "Zn", "Zn", "Zn", "Zn", "Zn", "S", "S", "S", "S", "S", "Zn", "Zn", "Zn", "Zn", "Zn", "S", "S", "S", "S", "S", "Zn", "Zn", "Zn", "Zn", "Zn", "S", "S", "S", "S", "S", "Zn", "Zn", "Zn", "Zn", "Zn", "S", "S", "S", "S", "S", "Zn", "Zn", "Zn", "Zn", "Zn", "S", "S", "S", "Zn", "Zn", "S", "Zn", "S", "Zn", "Zn", "Zn", "Zn", "Zn", "S", "S", "S", "S", "Zn", "Zn", "S", "Zn", "Zn", "Zn", "Zn", "S", "S", "S", "S", "S", "S", "Nb", "Nb", "Nb", "Nb", "Nb", "Nb", "Nb", "Nb", "Nb", "Nb", "Nb", "Nb", "C", "C", "C", "C", "C", "C", "C", "C", "C", "C", "C", "C", "Nb", "Nb", "Nb", "Nb", "Nb", "Nb", "Nb", "Nb", "Nb", "Nb", "Nb", "Nb", "C", "C", "C", "C", "C", "C", "C", "C", "Nb", "Nb", "Nb", "Nb", "Nb", "Nb", "Nb", "Nb", "Nb", "Nb", "Nb", "Nb", "C", "C", "C", "C", "C", "C", "C", "C", "C", "C", "C", "C", "Nb", "Nb", "Nb", "Nb", "Nb", "Nb", "Nb", "Nb", "Nb", "Nb", "Nb", "Nb", "C", "C", "C", "C", "C", "C", "C", "C"], "cartesian_positions_angstrom": [[-6.74, 4.484, -16.095], [-11.526, 1.815, -16.096], [-16.3, 4.482, -16.063], [-0.346, 4.367, -16.055], [-9.845, 4.362, -16.095], [-14.629, 1.684, -16.071], [-12.969, 4.487, -16.086], [-3.438, 4.502, -16.055], [-8.174, 1.808, -16.077], [-2.02, 1.834, -16.041], [-5.1, 1.691, -16.047], [-17.728, 1.801, -16.012], [-11.447, 5.332, -14.858], [-9.846, 2.645, -14.849], [-13.038, 2.642, -14.831], [-14.657, 5.353, -14.811], [-8.223, 5.346, -14.817], [-0.34, 2.679, -14.773], [-1.937, 5.371, -14.775], [-6.674, 2.656, -14.793], [-16.229, 2.646, -14.772], [-5.113, 5.348, -14.776], [-17.783, 5.326, -14.753], [-3.516, 2.678, -14.762], [-0.35, 0.843, -13.674], [-9.9, 0.815, -13.701], [-14.63, 3.562, -13.64], [-12.987, 0.806, -13.637], [-3.516, 0.842, -13.611], [-16.163, 0.823, -13.581], [-6.72, 0.834, -13.596], [-8.257, 3.569, -13.595], [-5.11, 3.618, -13.571], [-11.438, 3.519, -13.575], [-17.796, 3.618, -13.499], [-1.922, 3.604, -13.502], [-11.426, 1.679, -11.957], [-13.046, 4.382, -11.879], [-9.842, 4.406, -11.883], [-16.138, 4.463, -11.781], [-6.735, 4.484, -11.793], [-0.29, 4.552, -11.764], [-3.567, 4.514, -11.766], [-1.886, 1.773, -11.518], [-8.5, 1.816, -11.496], [-14.398, 1.869, -11.484], [-17.229, 1.472, -9.628], [-5.634, 1.469, -9.609], [-11.427, 0.237, -9.568], [-3.856, 5.444, -9.474], [-19.008, 5.448, -9.465], [-13.544, 1.28, -9.429], [-9.316, 1.274, -9.421], [-1.906, 1.312, -9.344], [-7.322, 5.387, -9.362], [-15.536, 5.388, -9.372], [-17.203, 2.611, -7.639], [-5.656, 2.613, -7.629], [-11.434, 4.062, -7.765], [-9.492, 2.742, -7.62], [-13.374, 2.738, -7.622], [-1.908, 2.774, -7.54], [-3.822, 4.052, -7.627], [-19.038, 4.048, -7.628], [-7.547, 3.992, -7.584], [-15.317, 3.995, -7.589], [-13.324, 1.352, -5.734], [-9.538, 1.353, -5.736], [-5.706, 1.335, -5.696], [-1.904, 1.349, -5.703], [-17.154, 1.337, -5.701], [-11.431, -0.027, -5.754], [-7.616, 0.009, -5.706], [-3.809, -0.002, -5.708], [-0.001, -0.003, -5.709], [-15.246, 0.01, -5.708], [-11.43, 4.041, -3.81], [-7.62, 4.041, -3.81], [-3.81, 4.041, -3.81], [0.0, 4.041, -3.81], [-15.24, 4.041, -3.81], [-9.525, 2.694, -3.81], [-5.715, 2.694, -3.81], [-1.905, 2.694, -3.81], [-17.144, 2.694, -3.81], [-13.335, 2.694, -3.81], [-9.525, 1.347, -1.905], [-5.715, 1.347, -1.905], [-1.905, 1.347, -1.905], [-17.144, 1.347, -1.905], [-13.335, 1.347, -1.905], [-7.62, 0.0, -1.905], [-3.81, 0.0, -1.905], [0.0, 0.0, -1.905], [-15.24, 0.0, -1.905], [-11.43, 0.0, -1.905], [-7.62, 4.041, 0.0], [-3.81, 4.041, 0.0], [0.0, 4.041, 0.0], [-15.24, 4.041, 0.0], [-11.43, 4.041, 0.0], [-5.715, 2.694, 0.0], [-1.905, 2.694, 0.0], [-17.144, 2.694, 0.0], [-13.335, 2.694, 0.0], [-9.525, 2.694, 0.0], [-5.715, 1.347, 1.905], [-1.905, 1.347, 1.905], [-17.144, 1.347, 1.905], [-13.335, 1.347, 1.905], [-9.525, 1.347, 1.905], [-3.81, 0.0, 1.905], [0.0, 0.0, 1.905], [-15.24, 0.0, 1.905], [-11.43, 0.0, 1.905], [-7.62, 0.0, 1.905], [-3.81, 4.041, 3.81], [0.0, 4.041, 3.81], [-15.24, 4.041, 3.81], [-11.43, 4.041, 3.81], [-7.62, 4.041, 3.81], [-1.905, 2.694, 3.81], [-17.144, 2.694, 3.81], [-13.335, 2.694, 3.81], [-9.525, 2.694, 3.81], [-5.715, 2.694, 3.81], [-1.926, 1.348, 5.718], [-17.146, 1.361, 5.702], [-13.316, 1.338, 5.702], [-9.517, 1.317, 5.722], [-5.716, 1.323, 5.708], [-0.019, 0.031, 5.684], [-15.237, 0.031, 5.677], [-11.404, -0.025, 5.724], [-7.6, -0.054, 5.763], [-3.836, -0.044, 5.755], [-7.623, 3.928, 7.667], [-15.235, 4.103, 7.616], [-19.033, 4.105, 7.626], [-17.14, 2.791, 7.511], [-13.353, 2.75, 7.521], [-11.431, 4.014, 7.671], [-1.898, 2.769, 7.552], [-3.822, 4.019, 7.711], [-9.522, 2.633, 7.634], [-5.714, 2.554, 7.693], [-15.254, 5.478, 9.464], [-18.979, 5.49, 9.469], [-3.759, 0.118, 9.543], [-17.105, 1.475, 9.412], [-9.532, 1.153, 9.477], [-13.38, 1.447, 9.434], [-1.805, 1.445, 9.45], [-11.548, 5.404, 9.521], [-7.551, 5.21, 9.6], [-5.763, 1.198, 9.532], [-1.327, 2.183, 11.561], [-13.682, 2.208, 11.579], [-17.012, 2.235, 11.568], [-9.798, 1.767, 11.63], [-7.552, 4.04, 11.838], [-15.348, 4.774, 11.799], [-18.65, 4.807, 11.812], [-11.966, 4.812, 11.866], [-2.853, 4.849, 11.891], [-4.495, 2.188, 12.019], [-13.767, 0.296, 13.578], [-16.994, 0.289, 13.563], [-1.164, 0.297, 13.65], [-18.638, 3.064, 13.64], [-7.541, 0.335, 13.704], [-4.307, 0.411, 13.697], [-2.838, 3.109, 13.687], [-12.145, 3.088, 13.693], [-15.38, 3.053, 13.69], [-5.962, 3.067, 13.749], [-8.997, 3.078, 13.76], [-10.653, 0.364, 13.812], [-18.597, 1.222, 14.799], [-15.397, 1.21, 14.808], [-17.006, 3.927, 14.814], [-13.787, 3.93, 14.844], [-2.763, 1.245, 14.863], [-5.947, 1.276, 14.904], [-12.226, 1.243, 14.886], [-1.153, 3.938, 14.86], [-4.368, 3.946, 14.908], [-10.618, 3.942, 14.939], [-9.042, 1.283, 14.957], [-7.51, 4.025, 14.988], [-17.09, 2.074, 16.067], [-13.752, 2.08, 16.105], [-1.148, 2.205, 16.101], [-15.412, 4.911, 16.107], [-18.512, 4.784, 16.105], [-5.906, 4.953, 16.19], [-2.811, 4.79, 16.158], [-12.326, 4.786, 16.178], [-4.25, 2.107, 16.189], [-7.558, 2.149, 16.222], [-10.66, 2.228, 16.218], [-9.017, 4.838, 16.24], [-12.255, 3.03, 17.494], [-7.479, 0.368, 17.533], [-2.708, 3.032, 17.476], [-16.993, 0.335, 17.434], [-18.603, 3.02, 17.435], [-13.854, 0.337, 17.465], [-9.094, 3.054, 17.538], [-4.32, 0.348, 17.505], [-17.097, 3.966, 18.774], [-12.343, 1.273, 18.811], [-7.575, 3.982, 18.852], [-2.802, 1.278, 18.804], [-13.757, 3.967, 18.81], [-9.004, 1.283, 18.853], [-4.227, 3.973, 18.815], [-18.504, 1.271, 18.769], [-15.427, 1.136, 18.829], [-10.674, 3.843, 18.892], [-5.901, 1.156, 18.886], [-1.131, 3.833, 18.829], [-15.428, 4.816, 20.074], [-10.679, 2.124, 20.116], [-5.899, 4.823, 20.11], [-1.124, 2.124, 20.069], [-13.836, 2.12, 20.086], [-9.078, 4.818, 20.126], [-4.295, 2.128, 20.097], [-18.581, 4.814, 20.061], [-17.02, 2.122, 20.062], [-12.277, 4.82, 20.105], [-7.504, 2.127, 20.123], [-2.724, 4.816, 20.081], [-15.428, 3.104, 21.314], [-10.68, 0.414, 21.347], [-5.902, 3.107, 21.336], [-1.126, 0.413, 21.301], [-13.767, 0.283, 21.378], [-9.0, 2.972, 21.398], [-4.219, 0.279, 21.366], [-18.503, 2.97, 21.344], [-17.093, 0.275, 21.349], [-12.354, 2.974, 21.38], [-7.582, 0.279, 21.404], [-2.802, 2.975, 21.36], [-12.255, 1.217, 22.713], [-7.495, 3.899, 22.713], [-2.706, 1.215, 22.677], [-16.993, 3.903, 22.681], [-18.597, 1.207, 22.674], [-13.855, 3.911, 22.705], [-9.106, 1.196, 22.722], [-4.325, 3.902, 22.683]]}, "structure_relaxed_in_r2scan": {"lattice_angstrom": [[0.0, 5.388, 0.0], [-19.049, 0.0, 0.0], [8.717, -2.359, 40.058]], "species": ["Nb", "Nb", "Nb", "Nb", "Nb", "Nb", "Nb", "Nb", "Nb", "Nb", "Nb", "Nb", "C", "C", "C", "C", "C", "C", "C", "C", "C", "C", "C", "C", "Nb", "Nb", "Nb", "Nb", "Nb", "Nb", "Nb", "Nb", "Nb", "Nb", "Nb", "Nb", "S", "S", "S", "S", "S", "S", "S", "Zn", "Zn", "Zn", "S", "S", "Zn", "Zn", "Zn", "S", "S", "S", "Zn", "Zn", "Zn", "Zn", "S", "Zn", "Zn", "Zn", "S", "S", "S", "S", "S", "S", "S", "S", "S", "Zn", "Zn", "Zn", "Zn", "Zn", "S", "S", "S", "S", "S", "Zn", "Zn", "Zn", "Zn", "Zn", "S", "S", "S", "S", "S", "Zn", "Zn", "Zn", "Zn", "Zn", "S", "S", "S", "S", "S", "Zn", "Zn", "Zn", "Zn", "Zn", "S", "S", "S", "S", "S", "Zn", "Zn", "Zn", "Zn", "Zn", "S", "S", "S", "S", "S", "Zn", "Zn", "Zn", "Zn", "Zn", "S", "S", "S", "S", "S", "Zn", "Zn", "Zn", "Zn", "Zn", "S", "S", "S", "Zn", "Zn", "S", "Zn", "S", "Zn", "Zn", "Zn", "Zn", "Zn", "S", "S", "S", "S", "Zn", "Zn", "S", "Zn", "Zn", "Zn", "Zn", "S", "S", "S", "S", "S", "S", "Nb", "Nb", "Nb", "Nb", "Nb", "Nb", "Nb", "Nb", "Nb", "Nb", "Nb", "Nb", "C", "C", "C", "C", "C", "C", "C", "C", "C", "C", "C", "C", "Nb", "Nb", "Nb", "Nb", "Nb", "Nb", "Nb", "Nb", "Nb", "Nb", "Nb", "Nb", "C", "C", "C", "C", "C", "C", "C", "C", "Nb", "Nb", "Nb", "Nb", "Nb", "Nb", "Nb", "Nb", "Nb", "Nb", "Nb", "Nb", "C", "C", "C", "C", "C", "C", "C", "C", "C", "C", "C", "C", "Nb", "Nb", "Nb", "Nb", "Nb", "Nb", "Nb", "Nb", "Nb", "Nb", "Nb", "Nb", "C", "C", "C", "C", "C", "C", "C", "C"], "cartesian_positions_angstrom": [[-6.733, 4.501, -16.08], [-11.536, 1.832, -16.084], [-16.322, 4.514, -16.039], [-0.348, 4.379, -16.051], [-9.834, 4.364, -16.078], [-14.624, 1.677, -16.045], [-12.949, 4.506, -16.055], [-3.433, 4.517, -16.037], [-8.172, 1.816, -16.044], [-2.018, 1.84, -16.016], [-5.106, 1.689, -16.038], [-17.725, 1.824, -15.995], [-11.444, 5.372, -14.87], [-9.835, 2.64, -14.844], [-13.055, 2.647, -14.819], [-14.675, 5.369, -14.797], [-8.221, 5.366, -14.812], [-0.346, 2.674, -14.763], [-1.94, 5.391, -14.772], [-6.673, 2.652, -14.772], [-16.211, 2.656, -14.748], [-5.103, 5.351, -14.79], [-17.799, 5.346, -14.758], [-3.516, 2.672, -14.737], [-0.344, 0.838, -13.658], [-9.918, 0.812, -13.694], [-14.623, 3.596, -13.638], [-12.986, 0.808, -13.616], [-3.528, 0.834, -13.591], [-16.194, 0.834, -13.554], [-6.694, 0.818, -13.58], [-8.27, 3.597, -13.574], [-5.112, 3.63, -13.585], [-11.425, 3.547, -13.569], [-17.83, 3.644, -13.492], [-1.896, 3.626, -13.488], [-11.417, 1.689, -11.946], [-13.036, 4.378, -11.868], [-9.851, 4.416, -11.877], [-16.163, 4.438, -11.756], [-6.721, 4.462, -11.766], [-0.292, 4.585, -11.739], [-3.574, 4.496, -11.749], [-1.885, 1.859, -11.487], [-8.489, 1.848, -11.467], [-14.398, 1.925, -11.454], [-17.232, 1.474, -9.618], [-5.625, 1.468, -9.619], [-11.433, 0.221, -9.613], [-3.866, 5.404, -9.495], [-18.997, 5.422, -9.47], [-13.558, 1.259, -9.414], [-9.307, 1.25, -9.402], [-1.912, 1.283, -9.333], [-7.3, 5.357, -9.385], [-15.559, 5.36, -9.388], [-17.2, 2.592, -7.632], [-5.656, 2.585, -7.635], [-11.433, 4.056, -7.772], [-9.49, 2.739, -7.627], [-13.371, 2.733, -7.627], [-1.91, 2.76, -7.55], [-3.826, 4.036, -7.616], [-19.037, 4.033, -7.613], [-7.541, 3.983, -7.579], [-15.316, 3.987, -7.58], [-13.324, 1.35, -5.727], [-9.536, 1.35, -5.729], [-5.708, 1.327, -5.684], [-1.906, 1.345, -5.694], [-17.152, 1.328, -5.685], [-11.43, -0.03, -5.773], [-7.618, 0.006, -5.716], [-3.808, -0.006, -5.716], [-0.004, -0.005, -5.715], [-15.242, 0.007, -5.715], [-11.43, 4.041, -3.81], [-7.62, 4.041, -3.81], [-3.81, 4.041, -3.81], [0.0, 4.041, -3.81], [-15.24, 4.041, -3.81], [-9.525, 2.694, -3.81], [-5.715, 2.694, -3.81], [-1.905, 2.694, -3.81], [-17.144, 2.694, -3.81], [-13.335, 2.694, -3.81], [-9.525, 1.347, -1.905], [-5.715, 1.347, -1.905], [-1.905, 1.347, -1.905], [-17.144, 1.347, -1.905], [-13.335, 1.347, -1.905], [-7.62, 0.0, -1.905], [-3.81, 0.0, -1.905], [0.0, 0.0, -1.905], [-15.24, 0.0, -1.905], [-11.43, 0.0, -1.905], [-7.62, 4.041, 0.0], [-3.81, 4.041, 0.0], [0.0, 4.041, 0.0], [-15.24, 4.041, 0.0], [-11.43, 4.041, 0.0], [-5.715, 2.694, 0.0], [-1.905, 2.694, 0.0], [-17.144, 2.694, 0.0], [-13.335, 2.694, 0.0], [-9.525, 2.694, 0.0], [-5.715, 1.347, 1.905], [-1.905, 1.347, 1.905], [-17.144, 1.347, 1.905], [-13.335, 1.347, 1.905], [-9.525, 1.347, 1.905], [-3.81, 0.0, 1.905], [0.0, 0.0, 1.905], [-15.24, 0.0, 1.905], [-11.43, 0.0, 1.905], [-7.62, 0.0, 1.905], [-3.81, 4.041, 3.81], [0.0, 4.041, 3.81], [-15.24, 4.041, 3.81], [-11.43, 4.041, 3.81], [-7.62, 4.041, 3.81], [-1.905, 2.694, 3.81], [-17.144, 2.694, 3.81], [-13.335, 2.694, 3.81], [-9.525, 2.694, 3.81], [-5.715, 2.694, 3.81], [-1.921, 1.349, 5.714], [-17.142, 1.363, 5.697], [-13.316, 1.338, 5.695], [-9.514, 1.314, 5.713], [-5.71, 1.32, 5.7], [-0.014, 0.035, 5.689], [-15.234, 0.034, 5.68], [-11.403, -0.024, 5.732], [-7.598, -0.051, 5.769], [-3.831, -0.044, 5.764], [-7.614, 3.911, 7.644], [-15.23, 4.102, 7.607], [-19.022, 4.104, 7.623], [-17.131, 2.789, 7.516], [-13.351, 2.747, 7.524], [-11.428, 4.007, 7.659], [-1.883, 2.769, 7.556], [-3.81, 4.015, 7.706], [-9.522, 2.624, 7.639], [-5.7, 2.55, 7.694], [-15.25, 5.457, 9.482], [-18.962, 5.477, 9.486], [-3.749, 0.106, 9.562], [-17.094, 1.479, 9.419], [-9.517, 1.118, 9.45], [-13.38, 1.444, 9.432], [-1.795, 1.439, 9.449], [-11.551, 5.381, 9.533], [-7.533, 5.164, 9.606], [-5.757, 1.174, 9.51], [-1.34, 2.193, 11.566], [-13.604, 2.207, 11.578], [-17.039, 2.224, 11.574], [-9.649, 1.659, 11.624], [-7.57, 4.048, 11.829], [-15.34, 4.73, 11.773], [-18.661, 4.8, 11.798], [-11.931, 4.788, 11.838], [-2.873, 4.855, 11.878], [-4.502, 2.204, 12.022], [-13.767, 0.271, 13.57], [-16.975, 0.266, 13.563], [-1.186, 0.269, 13.666], [-18.626, 3.082, 13.639], [-7.563, 0.343, 13.693], [-4.311, 0.407, 13.687], [-2.852, 3.125, 13.679], [-12.152, 3.114, 13.701], [-15.383, 3.072, 13.7], [-5.959, 3.071, 13.756], [-9.016, 3.08, 13.745], [-10.669, 0.359, 13.808], [-18.613, 1.233, 14.788], [-15.4, 1.225, 14.814], [-16.993, 3.915, 14.844], [-13.792, 3.92, 14.87], [-2.774, 1.252, 14.868], [-5.964, 1.272, 14.895], [-12.224, 1.261, 14.877], [-1.146, 3.945, 14.884], [-4.377, 3.952, 14.922], [-10.624, 3.958, 14.952], [-9.071, 1.285, 14.957], [-7.519, 4.022, 14.979], [-17.102, 2.074, 16.067], [-13.743, 2.078, 16.097], [-1.163, 2.229, 16.097], [-15.415, 4.921, 16.125], [-18.496, 4.774, 16.102], [-5.915, 4.963, 16.172], [-2.835, 4.796, 16.16], [-12.335, 4.786, 16.182], [-4.25, 2.116, 16.184], [-7.577, 2.146, 16.217], [-10.658, 2.25, 16.216], [-9.022, 4.838, 16.231], [-12.256, 3.044, 17.5], [-7.481, 0.372, 17.526], [-2.715, 3.042, 17.477], [-16.991, 0.341, 17.431], [-18.613, 3.034, 17.433], [-13.864, 0.343, 17.464], [-9.103, 3.062, 17.534], [-4.326, 0.354, 17.5], [-17.108, 3.963, 18.762], [-12.35, 1.274, 18.803], [-7.585, 3.988, 18.836], [-2.818, 1.281, 18.799], [-13.752, 3.971, 18.798], [-8.997, 1.29, 18.843], [-4.228, 3.973, 18.808], [-18.504, 1.272, 18.758], [-15.429, 1.133, 18.831], [-10.674, 3.845, 18.893], [-5.908, 1.16, 18.88], [-1.142, 3.83, 18.829], [-15.432, 4.826, 20.068], [-10.678, 2.13, 20.1], [-5.908, 4.832, 20.096], [-1.13, 2.128, 20.054], [-13.848, 2.128, 20.071], [-9.089, 4.826, 20.114], [-4.312, 2.136, 20.085], [-18.596, 4.821, 20.047], [-17.018, 2.128, 20.044], [-12.27, 4.826, 20.09], [-7.499, 2.135, 20.109], [-2.718, 4.823, 20.062], [-15.431, 3.124, 21.286], [-10.683, 0.43, 21.32], [-5.907, 3.124, 21.316], [-1.13, 0.423, 21.27], [-13.758, 0.288, 21.366], [-8.998, 2.987, 21.387], [-4.212, 0.288, 21.341], [-18.5, 2.978, 21.328], [-17.107, 0.279, 21.334], [-12.359, 2.983, 21.366], [-7.593, 0.289, 21.391], [-2.815, 2.991, 21.343], [-12.256, 1.22, 22.692], [-7.496, 3.902, 22.685], [-2.711, 1.226, 22.66], [-16.993, 3.9, 22.651], [-18.604, 1.218, 22.652], [-13.861, 3.906, 22.675], [-9.114, 1.209, 22.702], [-4.334, 3.904, 22.652]]}}, {"contact_face": "(001)", "contact_strains_percent": [0.2, -1.7], "area_angstrom2": 102.6, "formula": "C52Nb72S78Zn71", "electron_barrier_eV": 1.12, "hole_barrier_eV": 2.23, "interface_energy_J_per_m2": 0.81, "rough_electron_barriers_at_the_semiconductors_upper_and_lower_faces_from_the_field_in_its_middle_eV": [0.7, 1.55], "k_mesh": [6, 2, 1], "largest_force_eV_per_angstrom": 0.057, "relaxation_settled": true, "thickest_mixed_layer_angstrom": 0.0, "contact_atoms": 124, "contact_atoms_over_3.6_angstrom_from_the_semiconductors": 79, "structure_from_the_learned_potential": {"lattice_angstrom": [[0.0, 5.388, 0.0], [-19.049, 0.0, 0.0], [-6.202, 2.551, 43.918]], "species": ["Nb", "Nb", "Nb", "Nb", "Nb", "Nb", "Nb", "Nb", "Nb", "Nb", "Nb", "Nb", "C", "C", "C", "C", "C", "C", "C", "C", "C", "C", "C", "C", "Nb", "Nb", "Nb", "Nb", "Nb", "Nb", "Nb", "Nb", "Nb", "Nb", "Nb", "Nb", "S", "S", "S", "S", "S", "S", "S", "Zn", "Zn", "Zn", "S", "S", "S", "Zn", "Zn", "Zn", "S", "S", "S", "S", "Zn", "S", "S", "Zn", "Zn", "Zn", "Zn", "Zn", "Zn", "Zn", "Zn", "Zn", "S", "S", "S", "S", "S", "S", "S", "S", "S", "S", "Zn", "Zn", "Zn", "Zn", "Zn", "S", "S", "S", "S", "S", "Zn", "Zn", "Zn", "Zn", "Zn", "S", "S", "S", "S", "S", "Zn", "Zn", "Zn", "Zn", "Zn", "S", "S", "S", "S", "S", "Zn", "Zn", "Zn", "Zn", "Zn", "S", "S", "S", "S", "S", "Zn", "Zn", "Zn", "Zn", "Zn", "S", "S", "S", "S", "S", "Zn", "Zn", "Zn", "Zn", "Zn", "S", "S", "S", "S", "S", "Zn", "Zn", "Zn", "Zn", "Zn", "S", "S", "S", "S", "S", "Zn", "Zn", "Zn", "Zn", "Zn", "Zn", "Zn", "Zn", "S", "S", "Zn", "Zn", "S", "S", "S", "S", "S", "S", "S", "S", "Zn", "Zn", "Zn", "Zn", "Zn", "Zn", "Zn", "Zn", "Zn", "Zn", "S", "S", "S", "S", "S", "S", "S", "Nb", "Nb", "Nb", "Nb", "Nb", "Nb", "Nb", "Nb", "Nb", "Nb", "Nb", "Nb", "C", "C", "C", "C", "C", "C", "C", "C", "C", "C", "C", "C", "Nb", "Nb", "Nb", "Nb", "Nb", "Nb", "Nb", "Nb", "Nb", "Nb", "Nb", "Nb", "C", "C", "C", "C", "C", "C", "C", "C", "Nb", "Nb", "Nb", "Nb", "Nb", "Nb", "Nb", "Nb", "Nb", "Nb", "Nb", "Nb", "C", "C", "C", "C", "C", "C", "C", "C", "C", "C", "C", "C", "Nb", "Nb", "Nb", "Nb", "Nb", "Nb", "Nb", "Nb", "Nb", "Nb", "Nb", "Nb", "C", "C", "C", "C", "C", "C", "C", "C"], "cartesian_positions_angstrom": [[-17.596, 2.178, -17.966], [-15.911, 4.738, -17.964], [-8.087, 2.197, -17.978], [-6.417, 4.762, -17.97], [-11.169, 2.058, -17.948], [-14.49, 2.059, -17.942], [-4.97, 2.044, -17.95], [-12.824, 4.871, -17.933], [-3.324, 4.808, -17.932], [-9.762, 4.757, -17.939], [-1.667, 2.044, -17.921], [-0.23, 4.735, -17.87], [-8.13, 3.901, -16.691], [-14.385, 3.88, -16.676], [-6.529, 1.232, -16.685], [-17.576, 3.869, -16.669], [-12.801, 1.178, -16.661], [-15.957, 1.202, -16.663], [-9.686, 1.212, -16.66], [-0.14, 1.221, -16.65], [-4.955, 3.867, -16.648], [-11.243, 3.92, -16.64], [-3.333, 1.14, -16.633], [-1.714, 3.862, -16.598], [-17.531, 0.345, -15.591], [-8.122, 0.314, -15.58], [-6.52, 2.994, -15.514], [-14.354, 0.264, -15.465], [-16.017, 3.03, -15.464], [-4.91, 0.31, -15.464], [-12.782, 2.956, -15.457], [-1.802, 0.326, -15.436], [-3.31, 3.027, -15.399], [-9.713, 2.995, -15.397], [-0.086, 2.898, -15.378], [-11.244, 0.304, -15.266], [-3.373, 4.837, -13.8], [-1.682, 2.095, -13.676], [-5.286, 2.051, -13.672], [-17.407, 1.977, -13.641], [-9.346, 1.22, -13.623], [-11.248, 3.866, -13.598], [-13.052, 1.183, -13.585], [-16.355, 4.964, -13.333], [-14.084, 3.523, -13.226], [-9.06, 2.373, -11.614], [-7.593, 4.053, -11.604], [-19.057, 4.243, -11.492], [-15.352, 4.137, -11.425], [-1.832, 2.878, -11.276], [-5.67, 2.824, -11.276], [-17.324, 2.827, -11.227], [-3.786, 4.021, -11.16], [-13.331, 1.502, -9.697], [-9.528, 1.306, -9.633], [-5.775, 1.3, -9.535], [-7.619, 5.25, -9.619], [-17.128, 1.352, -9.508], [-1.872, 1.378, -9.499], [-19.054, 5.387, -9.513], [-15.132, 5.507, -9.486], [-3.793, 5.442, -9.415], [-11.546, 0.318, -9.156], [-13.376, 2.675, -7.7], [-9.484, 2.685, -7.679], [-5.709, 2.675, -7.639], [-17.144, 2.724, -7.612], [-1.901, 2.722, -7.604], [-15.232, 4.076, -7.642], [-7.62, 4.032, -7.642], [-11.42, 4.019, -7.645], [-19.041, 4.06, -7.594], [-3.822, 4.045, -7.541], [-13.323, 1.365, -5.743], [-9.534, 1.35, -5.755], [-5.731, 1.35, -5.714], [-1.901, 1.356, -5.705], [-17.13, 1.358, -5.715], [-11.436, -0.006, -5.707], [-7.621, -0.005, -5.721], [-3.812, 0.021, -5.678], [0.005, 0.016, -5.699], [-15.229, 0.006, -5.713], [-11.43, 4.041, -3.81], [-7.62, 4.041, -3.81], [-3.81, 4.041, -3.81], [0.0, 4.041, -3.81], [-15.24, 4.041, -3.81], [-9.525, 2.694, -3.81], [-5.715, 2.694, -3.81], [-1.905, 2.694, -3.81], [-17.144, 2.694, -3.81], [-13.335, 2.694, -3.81], [-9.525, 1.347, -1.905], [-5.715, 1.347, -1.905], [-1.905, 1.347, -1.905], [-17.144, 1.347, -1.905], [-13.335, 1.347, -1.905], [-7.62, 0.0, -1.905], [-3.81, 0.0, -1.905], [0.0, 0.0, -1.905], [-15.24, 0.0, -1.905], [-11.43, 0.0, -1.905], [-7.62, 4.041, 0.0], [-3.81, 4.041, 0.0], [0.0, 4.041, 0.0], [-15.24, 4.041, 0.0], [-11.43, 4.041, 0.0], [-5.715, 2.694, 0.0], [-1.905, 2.694, 0.0], [-17.144, 2.694, 0.0], [-13.335, 2.694, 0.0], [-9.525, 2.694, 0.0], [-5.715, 1.347, 1.905], [-1.905, 1.347, 1.905], [-17.144, 1.347, 1.905], [-13.335, 1.347, 1.905], [-9.525, 1.347, 1.905], [-3.81, 0.0, 1.905], [0.0, 0.0, 1.905], [-15.24, 0.0, 1.905], [-11.43, 0.0, 1.905], [-7.62, 0.0, 1.905], [-3.81, 4.041, 3.81], [0.0, 4.041, 3.81], [-15.24, 4.041, 3.81], [-11.43, 4.041, 3.81], [-7.62, 4.041, 3.81], [-1.905, 2.694, 3.81], [-17.144, 2.694, 3.81], [-13.335, 2.694, 3.81], [-9.525, 2.694, 3.81], [-5.715, 2.694, 3.81], [-1.895, 1.371, 5.763], [-17.153, 1.372, 5.764], [-13.349, 1.344, 5.719], [-9.524, 1.318, 5.703], [-5.7, 1.343, 5.72], [0.001, 0.003, 5.701], [-15.261, 0.002, 5.703], [-11.444, -0.0, 5.682], [-7.604, -0.002, 5.682], [-3.787, 0.002, 5.702], [-11.424, 3.986, 7.559], [-7.623, 3.987, 7.563], [0.001, 4.086, 7.658], [-3.805, 4.068, 7.645], [-15.243, 4.071, 7.646], [-9.523, 2.655, 7.584], [-13.362, 2.691, 7.613], [-5.687, 2.689, 7.613], [-1.909, 2.721, 7.676], [-17.138, 2.722, 7.678], [-11.384, 5.336, 9.406], [-7.663, 5.335, 9.412], [0.0, 0.194, 9.44], [-13.27, 1.259, 9.483], [-5.774, 1.257, 9.485], [-3.824, 5.393, 9.568], [-15.223, 5.399, 9.569], [-9.523, 1.31, 9.513], [-1.951, 1.447, 9.675], [-17.1, 1.449, 9.678], [-11.348, 4.007, 11.317], [-7.684, 3.998, 11.321], [-14.997, 3.868, 11.341], [-19.049, 4.346, 11.371], [-4.041, 3.879, 11.356], [-5.91, 2.515, 11.365], [-13.115, 2.513, 11.367], [-9.52, 2.608, 11.416], [-1.902, 2.961, 11.502], [-17.138, 2.965, 11.508], [-14.138, 4.34, 13.454], [-0.023, 5.347, 13.478], [-4.92, 4.36, 13.465], [-11.228, 4.563, 13.53], [-7.799, 4.52, 13.537], [-12.826, 1.838, 13.731], [-6.191, 1.857, 13.736], [-9.522, 1.9, 13.742], [-2.986, 0.25, 13.839], [-16.034, 0.252, 13.837], [-1.566, 2.821, 13.906], [-17.454, 2.835, 13.908], [-7.895, 1.057, 15.521], [-14.31, 0.998, 15.579], [-4.72, 0.995, 15.584], [-11.131, 1.053, 15.573], [-3.085, 3.779, 15.624], [-17.486, 1.048, 15.631], [-9.518, 3.663, 15.59], [-19.04, 3.699, 15.64], [-12.738, 3.624, 15.613], [-15.952, 3.783, 15.671], [-1.558, 1.055, 15.682], [-6.289, 3.642, 15.67], [-9.513, 0.124, 16.74], [-12.723, 5.498, 16.766], [-6.316, 0.124, 16.784], [-4.702, 2.799, 16.817], [-14.326, 2.8, 16.813], [-7.932, 2.795, 16.798], [-11.104, 2.804, 16.803], [-19.043, 5.51, 16.892], [-3.143, 0.128, 16.882], [-15.901, 0.14, 16.886], [-17.472, 2.822, 16.909], [-1.572, 2.836, 16.915], [-8.011, 4.656, 18.041], [-11.104, 4.537, 18.044], [-9.44, 1.944, 18.064], [-14.193, 4.653, 18.094], [-4.68, 4.652, 18.108], [-6.346, 1.823, 18.098], [-12.77, 1.95, 18.098], [-15.86, 1.835, 18.133], [-3.258, 1.957, 18.141], [-17.544, 4.668, 18.17], [-1.586, 4.538, 18.176], [-18.961, 1.972, 18.179], [-3.183, 3.718, 19.461], [-17.45, 1.036, 19.474], [-12.681, 3.716, 19.407], [-7.932, 1.013, 19.404], [-19.052, 3.736, 19.485], [-14.278, 1.027, 19.43], [-9.521, 3.726, 19.392], [-4.776, 1.026, 19.44], [-1.587, 2.916, 20.785], [-15.857, 0.227, 20.767], [-11.096, 2.913, 20.73], [-6.351, 0.219, 20.753], [-3.268, 5.476, 20.775], [-17.535, 2.793, 20.787], [-12.767, 5.473, 20.739], [-8.021, 2.775, 20.742], [-18.961, 5.49, 20.841], [-14.183, 2.787, 20.803], [-9.427, 5.472, 20.784], [-4.684, 2.784, 20.82], [-1.593, 4.622, 22.052], [-15.858, 1.933, 22.042], [-11.099, 4.61, 22.019], [-6.36, 1.917, 22.043], [-17.448, 4.64, 22.06], [-12.681, 1.931, 22.026], [-7.935, 4.618, 22.035], [-3.181, 1.932, 22.054], [-19.038, 1.953, 22.068], [-14.261, 4.636, 22.04], [-9.508, 1.936, 22.031], [-4.764, 4.634, 22.06], [-1.668, 1.084, 23.277], [-15.942, 3.786, 23.275], [-11.18, 1.076, 23.26], [-6.443, 3.77, 23.282], [-17.361, 1.1, 23.331], [-12.595, 3.778, 23.309], [-7.849, 1.077, 23.332], [-3.089, 3.777, 23.334], [-19.045, 3.655, 23.341], [-14.272, 0.953, 23.316], [-9.52, 3.632, 23.322], [-4.769, 0.946, 23.336], [-1.562, 2.834, 24.65], [-15.865, 5.546, 24.639], [-11.089, 2.82, 24.642], [-6.348, 5.526, 24.669], [-17.453, 2.862, 24.646], [-12.683, 0.151, 24.637], [-7.936, 2.824, 24.668], [-3.159, 0.149, 24.648]]}, "structure_relaxed_in_r2scan": {"lattice_angstrom": [[0.0, 5.388, 0.0], [-19.049, 0.0, 0.0], [-6.201, 2.537, 43.896]], "species": ["Nb", "Nb", "Nb", "Nb", "Nb", "Nb", "Nb", "Nb", "Nb", "Nb", "Nb", "Nb", "C", "C", "C", "C", "C", "C", "C", "C", "C", "C", "C", "C", "Nb", "Nb", "Nb", "Nb", "Nb", "Nb", "Nb", "Nb", "Nb", "Nb", "Nb", "Nb", "S", "S", "S", "S", "S", "S", "S", "Zn", "Zn", "Zn", "S", "S", "S", "Zn", "Zn", "Zn", "S", "S", "S", "S", "Zn", "S", "S", "Zn", "Zn", "Zn", "Zn", "Zn", "Zn", "Zn", "Zn", "Zn", "S", "S", "S", "S", "S", "S", "S", "S", "S", "S", "Zn", "Zn", "Zn", "Zn", "Zn", "S", "S", "S", "S", "S", "Zn", "Zn", "Zn", "Zn", "Zn", "S", "S", "S", "S", "S", "Zn", "Zn", "Zn", "Zn", "Zn", "S", "S", "S", "S", "S", "Zn", "Zn", "Zn", "Zn", "Zn", "S", "S", "S", "S", "S", "Zn", "Zn", "Zn", "Zn", "Zn", "S", "S", "S", "S", "S", "Zn", "Zn", "Zn", "Zn", "Zn", "S", "S", "S", "S", "S", "Zn", "Zn", "Zn", "Zn", "Zn", "S", "S", "S", "S", "S", "Zn", "Zn", "Zn", "Zn", "Zn", "Zn", "Zn", "Zn", "S", "S", "Zn", "Zn", "S", "S", "S", "S", "S", "S", "S", "S", "Zn", "Zn", "Zn", "Zn", "Zn", "Zn", "Zn", "Zn", "Zn", "Zn", "S", "S", "S", "S", "S", "S", "S", "Nb", "Nb", "Nb", "Nb", "Nb", "Nb", "Nb", "Nb", "Nb", "Nb", "Nb", "Nb", "C", "C", "C", "C", "C", "C", "C", "C", "C", "C", "C", "C", "Nb", "Nb", "Nb", "Nb", "Nb", "Nb", "Nb", "Nb", "Nb", "Nb", "Nb", "Nb", "C", "C", "C", "C", "C", "C", "C", "C", "Nb", "Nb", "Nb", "Nb", "Nb", "Nb", "Nb", "Nb", "Nb", "Nb", "Nb", "Nb", "C", "C", "C", "C", "C", "C", "C", "C", "C", "C", "C", "C", "Nb", "Nb", "Nb", "Nb", "Nb", "Nb", "Nb", "Nb", "Nb", "Nb", "Nb", "Nb", "C", "C", "C", "C", "C", "C", "C", "C"], "cartesian_positions_angstrom": [[-17.594, 2.197, -17.975], [-15.91, 4.751, -17.974], [-8.07, 2.229, -17.969], [-6.395, 4.773, -17.976], [-11.162, 2.042, -17.942], [-14.51, 2.056, -17.944], [-4.96, 2.064, -17.924], [-12.823, 4.874, -17.942], [-3.325, 4.857, -17.956], [-9.754, 4.747, -17.933], [-1.646, 2.041, -17.928], [-0.23, 4.742, -17.868], [-8.119, 3.919, -16.692], [-14.384, 3.903, -16.701], [-6.523, 1.252, -16.681], [-17.548, 3.889, -16.676], [-12.814, 1.174, -16.683], [-15.965, 1.209, -16.668], [-9.685, 1.209, -16.679], [-0.12, 1.24, -16.667], [-4.944, 3.889, -16.668], [-11.246, 3.885, -16.667], [-3.308, 1.17, -16.641], [-1.71, 3.879, -16.634], [-17.536, 0.36, -15.594], [-8.11, 0.319, -15.598], [-6.518, 3.025, -15.517], [-14.37, 0.276, -15.477], [-15.987, 3.034, -15.465], [-4.9, 0.316, -15.458], [-12.809, 2.951, -15.466], [-1.77, 0.33, -15.444], [-3.289, 3.079, -15.433], [-9.69, 3.0, -15.407], [-0.051, 2.914, -15.393], [-11.274, 0.278, -15.293], [-3.35, 4.846, -13.796], [-1.666, 2.12, -13.694], [-5.301, 2.039, -13.675], [-17.393, 1.976, -13.624], [-9.387, 1.188, -13.652], [-11.255, 3.865, -13.624], [-13.059, 1.175, -13.603], [-16.468, 4.933, -13.292], [-14.071, 3.538, -13.204], [-9.081, 2.339, -11.672], [-7.622, 4.031, -11.599], [-19.041, 4.234, -11.471], [-15.373, 4.131, -11.421], [-1.831, 2.87, -11.296], [-5.698, 2.802, -11.293], [-17.32, 2.789, -11.238], [-3.8, 3.961, -11.116], [-13.334, 1.481, -9.684], [-9.531, 1.301, -9.639], [-5.785, 1.277, -9.528], [-7.63, 5.221, -9.623], [-17.137, 1.344, -9.486], [-1.871, 1.362, -9.498], [-19.056, 5.37, -9.5], [-15.15, 5.498, -9.492], [-3.797, 5.44, -9.428], [-11.535, 0.306, -9.16], [-13.383, 2.665, -7.704], [-9.483, 2.674, -7.695], [-5.708, 2.664, -7.653], [-17.145, 2.723, -7.608], [-1.911, 2.712, -7.614], [-15.232, 4.07, -7.632], [-7.621, 4.02, -7.629], [-11.425, 4.009, -7.642], [-19.046, 4.048, -7.579], [-3.825, 4.037, -7.539], [-13.324, 1.361, -5.735], [-9.535, 1.35, -5.749], [-5.731, 1.347, -5.709], [-1.906, 1.353, -5.7], [-17.13, 1.354, -5.707], [-11.434, -0.01, -5.718], [-7.624, -0.004, -5.732], [-3.815, 0.016, -5.692], [0.001, 0.02, -5.708], [-15.228, 0.006, -5.72], [-11.43, 4.041, -3.81], [-7.62, 4.041, -3.81], [-3.81, 4.041, -3.81], [0.0, 4.041, -3.81], [-15.24, 4.041, -3.81], [-9.525, 2.694, -3.81], [-5.715, 2.694, -3.81], [-1.905, 2.694, -3.81], [-17.144, 2.694, -3.81], [-13.335, 2.694, -3.81], [-9.525, 1.347, -1.905], [-5.715, 1.347, -1.905], [-1.905, 1.347, -1.905], [-17.144, 1.347, -1.905], [-13.335, 1.347, -1.905], [-7.62, 0.0, -1.905], [-3.81, 0.0, -1.905], [0.0, 0.0, -1.905], [-15.24, 0.0, -1.905], [-11.43, 0.0, -1.905], [-7.62, 4.041, 0.0], [-3.81, 4.041, 0.0], [0.0, 4.041, 0.0], [-15.24, 4.041, 0.0], [-11.43, 4.041, 0.0], [-5.715, 2.694, 0.0], [-1.905, 2.694, 0.0], [-17.144, 2.694, 0.0], [-13.335, 2.694, 0.0], [-9.525, 2.694, 0.0], [-5.715, 1.347, 1.905], [-1.905, 1.347, 1.905], [-17.144, 1.347, 1.905], [-13.335, 1.347, 1.905], [-9.525, 1.347, 1.905], [-3.81, 0.0, 1.905], [0.0, 0.0, 1.905], [-15.24, 0.0, 1.905], [-11.43, 0.0, 1.905], [-7.62, 0.0, 1.905], [-3.81, 4.041, 3.81], [0.0, 4.041, 3.81], [-15.24, 4.041, 3.81], [-11.43, 4.041, 3.81], [-7.62, 4.041, 3.81], [-1.905, 2.694, 3.81], [-17.144, 2.694, 3.81], [-13.335, 2.694, 3.81], [-9.525, 2.694, 3.81], [-5.715, 2.694, 3.81], [-1.897, 1.371, 5.762], [-17.152, 1.372, 5.762], [-13.349, 1.342, 5.716], [-9.524, 1.317, 5.699], [-5.701, 1.342, 5.717], [0.0, 0.004, 5.709], [-15.261, 0.002, 5.711], [-11.444, -0.0, 5.692], [-7.605, -0.001, 5.692], [-3.788, 0.001, 5.711], [-11.423, 3.984, 7.557], [-7.625, 3.985, 7.56], [-0.0, 4.082, 7.65], [-3.807, 4.065, 7.643], [-15.242, 4.066, 7.641], [-9.524, 2.65, 7.59], [-13.36, 2.69, 7.617], [-5.69, 2.69, 7.616], [-1.913, 2.717, 7.687], [-17.136, 2.717, 7.689], [-11.382, 5.318, 9.421], [-7.667, 5.323, 9.423], [-0.001, 0.192, 9.437], [-13.269, 1.252, 9.472], [-5.776, 1.252, 9.474], [-3.828, 5.385, 9.578], [-15.22, 5.39, 9.577], [-9.525, 1.302, 9.507], [-1.956, 1.439, 9.676], [-17.097, 1.438, 9.676], [-11.346, 4.0, 11.321], [-7.695, 3.996, 11.32], [-14.991, 3.862, 11.333], [-19.056, 4.3, 11.334], [-4.056, 3.878, 11.355], [-5.921, 2.5, 11.369], [-13.114, 2.489, 11.379], [-9.522, 2.581, 11.435], [-1.931, 2.95, 11.533], [-17.121, 2.956, 11.534], [-14.123, 4.364, 13.452], [-0.03, 5.322, 13.417], [-4.946, 4.384, 13.474], [-11.298, 4.644, 13.526], [-7.765, 4.605, 13.528], [-12.827, 1.825, 13.71], [-6.192, 1.886, 13.729], [-9.525, 1.926, 13.739], [-3.001, 0.249, 13.871], [-16.028, 0.24, 13.868], [-1.578, 2.812, 13.908], [-17.441, 2.846, 13.912], [-7.862, 1.095, 15.52], [-14.324, 1.03, 15.584], [-4.715, 1.017, 15.588], [-11.156, 1.084, 15.598], [-3.081, 3.786, 15.633], [-17.512, 1.043, 15.62], [-9.513, 3.649, 15.577], [-19.044, 3.718, 15.624], [-12.768, 3.598, 15.6], [-15.955, 3.784, 15.694], [-1.555, 1.053, 15.69], [-6.287, 3.64, 15.671], [-9.52, 0.127, 16.717], [-12.73, 5.49, 16.754], [-6.302, 0.122, 16.79], [-4.707, 2.827, 16.816], [-14.335, 2.82, 16.836], [-7.94, 2.823, 16.812], [-11.099, 2.827, 16.812], [-19.048, 5.517, 16.896], [-3.138, 0.142, 16.914], [-15.916, 0.15, 16.9], [-17.477, 2.826, 16.9], [-1.577, 2.838, 16.911], [-8.017, 4.668, 18.033], [-11.12, 4.529, 18.028], [-9.43, 1.97, 18.069], [-14.184, 4.667, 18.092], [-4.684, 4.666, 18.106], [-6.354, 1.832, 18.093], [-12.789, 1.974, 18.107], [-15.857, 1.837, 18.131], [-3.278, 1.979, 18.128], [-17.551, 4.682, 18.161], [-1.586, 4.536, 18.17], [-18.952, 1.992, 18.163], [-3.185, 3.724, 19.458], [-17.46, 1.036, 19.464], [-12.697, 3.717, 19.412], [-7.935, 1.024, 19.394], [-19.051, 3.739, 19.475], [-14.276, 1.042, 19.427], [-9.522, 3.732, 19.385], [-4.771, 1.042, 19.434], [-1.579, 2.92, 20.771], [-15.853, 0.224, 20.759], [-11.091, 2.929, 20.719], [-6.342, 0.232, 20.738], [-3.262, 5.475, 20.766], [-17.529, 2.784, 20.771], [-12.769, 5.47, 20.737], [-8.013, 2.777, 20.732], [-18.953, 5.479, 20.836], [-14.186, 2.786, 20.809], [-9.422, 5.474, 20.779], [-4.675, 2.788, 20.81], [-1.582, 4.626, 22.037], [-15.858, 1.932, 22.034], [-11.094, 4.623, 22.008], [-6.354, 1.93, 22.027], [-17.448, 4.634, 22.048], [-12.678, 1.937, 22.013], [-7.933, 4.627, 22.019], [-3.176, 1.935, 22.038], [-19.038, 1.95, 22.045], [-14.268, 4.633, 22.029], [-9.514, 1.942, 22.005], [-4.766, 4.636, 22.033], [-1.67, 1.092, 23.246], [-15.949, 3.78, 23.252], [-11.184, 1.085, 23.227], [-6.446, 3.777, 23.248], [-17.36, 1.103, 23.319], [-12.591, 3.787, 23.291], [-7.849, 1.091, 23.312], [-3.091, 3.785, 23.31], [-19.044, 3.652, 23.321], [-14.28, 0.943, 23.3], [-9.525, 3.634, 23.297], [-4.772, 0.943, 23.309], [-1.56, 2.832, 24.62], [-15.865, 5.53, 24.62], [-11.084, 2.827, 24.614], [-6.339, 5.529, 24.642], [-17.444, 2.849, 24.626], [-12.669, 0.156, 24.615], [-7.922, 2.84, 24.636], [-3.15, 0.156, 24.617]]}}, {"contact_face": "(13-1)", "contact_strains_percent": [0.5, -1.8], "area_angstrom2": 102.6, "formula": "C50Nb72S73Zn67", "electron_barrier_eV": 1.14, "hole_barrier_eV": 2.22, "interface_energy_J_per_m2": 1.0, "rough_electron_barriers_at_the_semiconductors_upper_and_lower_faces_from_the_field_in_its_middle_eV": [1.52, 0.75], "k_mesh": [4, 2, 1], "largest_force_eV_per_angstrom": 0.039, "relaxation_settled": true, "thickest_mixed_layer_angstrom": 0.0, "contact_atoms": 122, "contact_atoms_over_3.6_angstrom_from_the_semiconductors": 79, "structure_from_the_learned_potential": {"lattice_angstrom": [[-7.62, -5.388, 0.0], [3.81, -10.776, 0.0], [-1.021, -3.491, 42.175]], "species": ["Nb", "Nb", "Nb", "Nb", "Nb", "Nb", "Nb", "Nb", "Nb", "Nb", "Nb", "Nb", "C", "C", "C", "C", "C", "C", "C", "C", "C", "C", "Nb", "Nb", "Nb", "Nb", "Nb", "Nb", "Nb", "Nb", "Nb", "Nb", "Nb", "Nb", "S", "S", "S", "S", "S", "S", "S", "Zn", "Zn", "Zn", "Zn", "Zn", "Zn", "Zn", "S", "Zn", "S", "S", "S", "S", "Zn", "S", "S", "S", "Zn", "S", "Zn", "Zn", "Zn", "S", "Zn", "Zn", "Zn", "Zn", "Zn", "Zn", "S", "S", "S", "S", "S", "S", "S", "S", "S", "S", "Zn", "Zn", "Zn", "Zn", "Zn", "S", "S", "S", "S", "S", "Zn", "Zn", "Zn", "Zn", "Zn", "S", "S", "S", "S", "S", "Zn", "Zn", "Zn", "Zn", "Zn", "S", "S", "S", "S", "S", "Zn", "Zn", "Zn", "Zn", "Zn", "S", "S", "S", "S", "S", "Zn", "Zn", "Zn", "Zn", "Zn", "S", "S", "S", "S", "S", "Zn", "Zn", "Zn", "Zn", "Zn", "S", "S", "S", "S", "S", "Zn", "Zn", "Zn", "Zn", "Zn", "S", "S", "S", "Zn", "Zn", "Zn", "S", "S", "Zn", "Zn", "Zn", "Zn", "Zn", "S", "S", "Zn", "S", "Zn", "S", "S", "Zn", "Zn", "Zn", "S", "S", "S", "S", "S", "S", "Nb", "Nb", "Nb", "Nb", "Nb", "Nb", "Nb", "Nb", "Nb", "Nb", "Nb", "Nb", "C", "C", "C", "C", "C", "C", "C", "C", "C", "C", "Nb", "Nb", "Nb", "Nb", "Nb", "Nb", "Nb", "Nb", "Nb", "Nb", "Nb", "Nb", "C", "C", "C", "C", "C", "C", "C", "C", "C", "C", "Nb", "Nb", "Nb", "Nb", "Nb", "Nb", "Nb", "Nb", "Nb", "Nb", "Nb", "Nb", "C", "C", "C", "C", "C", "C", "C", "C", "C", "C", "Nb", "Nb", "Nb", "Nb", "Nb", "Nb", "Nb", "Nb", "Nb", "Nb", "Nb", "Nb", "C", "C", "C", "C", "C", "C", "C", "C", "C", "C"], "cartesian_positions_angstrom": [[0.936, -11.113, -18.26], [-4.446, -11.651, -18.271], [-4.743, -8.409, -18.235], [-1.662, -13.006, -18.261], [-2.54, -3.578, -18.248], [0.245, -4.926, -18.206], [-4.193, -14.737, -18.166], [-5.021, -5.302, -18.141], [0.642, -7.997, -18.126], [-0.058, -1.833, -18.128], [-1.949, -9.879, -18.12], [-2.264, -6.643, -18.044], [2.704, -11.072, -16.942], [2.389, -7.918, -16.911], [-2.677, -11.466, -16.911], [-2.324, -14.608, -16.92], [-5.847, -6.99, -16.895], [-0.776, -3.387, -16.858], [-3.318, -5.19, -16.838], [-0.125, -9.685, -16.849], [-2.962, -8.336, -16.832], [-0.431, -6.529, -16.804], [-6.885, -5.487, -15.845], [-3.38, -13.097, -15.815], [1.668, -9.616, -15.726], [-1.854, -1.896, -15.663], [1.058, -3.278, -15.652], [-4.136, -6.872, -15.642], [-3.729, -9.931, -15.648], [-1.474, -4.96, -15.636], [-0.949, -11.337, -15.637], [-1.133, -8.241, -15.62], [1.364, -6.446, -15.611], [-4.381, -3.702, -15.548], [-5.324, -5.381, -13.96], [0.357, -4.921, -13.949], [-1.802, -13.036, -13.95], [-4.836, -8.522, -13.883], [-1.938, -9.85, -13.889], [0.912, -8.196, -13.873], [-2.5, -3.492, -13.801], [-0.157, -1.219, -13.646], [-4.297, -11.61, -13.598], [0.778, -11.283, -13.531], [-2.366, -6.563, -13.451], [-5.511, -8.056, -11.552], [-1.869, -13.166, -11.525], [-1.977, -2.789, -11.46], [0.037, -1.57, -11.429], [1.643, -7.902, -11.386], [-3.964, -12.113, -11.407], [-3.65, -6.69, -11.394], [0.134, -11.973, -11.389], [-0.204, -6.623, -11.323], [-1.891, -7.924, -10.743], [-5.708, -3.971, -9.739], [1.928, -9.396, -9.616], [-5.712, -9.386, -9.61], [0.027, 0.02, -9.653], [-1.925, -3.998, -9.509], [-3.808, -5.321, -9.514], [-3.916, -10.806, -9.466], [-0.021, -5.328, -9.459], [-1.92, -9.602, -9.33], [0.095, -10.771, -9.42], [-1.911, -13.508, -7.698], [1.894, -8.106, -7.629], [-5.717, -8.057, -7.663], [-1.876, -2.654, -7.602], [-1.915, -8.063, -7.522], [0.018, -1.285, -7.694], [-3.816, -6.704, -7.636], [0.004, -6.731, -7.594], [-3.823, -12.164, -7.607], [-0.004, -12.15, -7.588], [-1.918, -9.448, -5.681], [-1.892, -4.032, -5.728], [1.901, -9.442, -5.731], [-5.712, -9.407, -5.756], [-1.905, -14.808, -5.758], [0.012, -5.377, -5.684], [0.009, -0.004, -5.715], [-3.828, -10.785, -5.7], [-3.808, -5.375, -5.695], [-0.005, -10.78, -5.687], [0.0, -6.735, -3.81], [0.0, -1.347, -3.81], [-3.81, -12.123, -3.81], [-3.81, -6.735, -3.81], [0.0, -12.123, -3.81], [-5.715, -8.082, -3.81], [-1.905, -13.47, -3.81], [-1.905, -8.082, -3.81], [-1.905, -2.694, -3.81], [1.905, -8.082, -3.81], [-5.715, -9.429, -1.905], [-1.905, -14.817, -1.905], [-1.905, -9.429, -1.905], [-1.905, -4.041, -1.905], [1.905, -9.429, -1.905], [-3.81, -5.388, -1.905], [0.0, -10.776, -1.905], [0.0, -5.388, -1.905], [3.81, -10.776, -1.905], [-3.81, -10.776, -1.905], [-3.81, -6.735, 0.0], [0.0, -12.123, 0.0], [0.0, -6.735, 0.0], [0.0, -1.347, 0.0], [-3.81, -12.123, 0.0], [-1.905, -2.694, 0.0], [1.905, -8.082, 0.0], [-5.715, -8.082, 0.0], [-1.905, -13.47, 0.0], [-1.905, -8.082, 0.0], [-1.905, -4.041, 1.905], [1.905, -9.429, 1.905], [-5.715, -9.429, 1.905], [-1.905, -14.817, 1.905], [-1.905, -9.429, 1.905], [3.81, -10.776, 1.905], [-3.81, -10.776, 1.905], [-3.81, -5.388, 1.905], [0.0, -10.776, 1.905], [0.0, -5.388, 1.905], [0.0, -1.347, 3.81], [-3.81, -12.123, 3.81], [-3.81, -6.735, 3.81], [0.0, -12.123, 3.81], [0.0, -6.735, 3.81], [-1.905, -13.47, 3.81], [-1.905, -8.082, 3.81], [-1.905, -2.694, 3.81], [1.905, -8.082, 3.81], [-5.715, -8.082, 3.81], [-1.926, -14.808, 5.727], [-1.885, -9.473, 5.661], [-1.932, -4.045, 5.71], [1.911, -9.437, 5.716], [-5.699, -9.43, 5.706], [0.017, -10.829, 5.769], [-0.005, -5.349, 5.683], [3.801, -10.794, 5.729], [-3.795, -10.793, 5.734], [-3.833, -5.394, 5.727], [0.035, -6.743, 7.534], [-0.078, -1.418, 7.624], [-3.829, -6.761, 7.625], [1.955, -8.01, 7.55], [-1.878, -8.073, 7.493], [-5.751, -8.052, 7.58], [0.02, -12.156, 7.736], [-3.769, -12.052, 7.739], [-1.906, -13.463, 7.637], [-1.934, -2.857, 7.721], [-3.677, -10.357, 9.4], [-0.122, -0.033, 9.44], [-0.05, -5.514, 9.461], [-5.758, -4.223, 9.416], [1.881, -9.378, 9.431], [-0.122, -10.631, 9.501], [-5.812, -9.464, 9.449], [-3.699, -5.482, 9.586], [-1.804, -9.134, 9.468], [-1.837, -4.149, 9.614], [-2.425, -14.068, 11.452], [2.398, -8.568, 11.498], [-6.274, -8.781, 11.578], [-3.613, -6.918, 11.767], [0.069, -6.631, 11.802], [-0.486, -0.578, 11.844], [-0.322, -11.351, 11.874], [-3.45, -10.324, 11.902], [-3.77, -3.781, 12.018], [-1.789, -6.852, 13.545], [-1.518, -10.0, 13.574], [-4.283, -8.63, 13.567], [1.438, -11.286, 13.607], [-3.757, -14.952, 13.647], [-4.581, -5.519, 13.659], [0.419, -1.91, 13.697], [-1.097, -13.114, 13.688], [-4.022, -11.793, 13.704], [0.699, -5.081, 13.726], [-2.084, -3.633, 13.724], [0.993, -8.145, 13.742], [-2.234, -11.601, 14.813], [-5.065, -10.301, 14.817], [-5.721, -4.007, 14.82], [0.32, -9.851, 14.831], [-3.136, -2.176, 14.848], [-2.822, -5.338, 14.824], [-5.384, -7.174, 14.839], [-0.262, -3.56, 14.886], [2.842, -8.081, 14.886], [-0.028, -6.693, 14.908], [-0.399, -11.42, 16.099], [-6.06, -8.748, 16.11], [-2.987, -13.321, 16.105], [-1.101, -5.23, 16.114], [-3.89, -3.896, 16.121], [1.834, -6.603, 16.132], [-6.395, -5.627, 16.177], [-0.694, -8.325, 16.213], [-3.613, -6.984, 16.233], [2.102, -9.688, 16.241], [-3.308, -10.211, 16.226], [-1.372, -2.124, 16.228], [-4.645, -5.517, 17.446], [1.059, -8.216, 17.461], [-4.321, -8.66, 17.474], [1.369, -11.365, 17.464], [-2.105, -3.716, 17.471], [-4.006, -11.807, 17.467], [-1.783, -6.852, 17.479], [-3.68, -14.931, 17.466], [-1.47, -10.01, 17.481], [0.454, -1.93, 17.484], [-2.492, -8.557, 18.698], [-0.587, -0.474, 18.683], [-2.81, -5.289, 18.702], [-4.716, -13.374, 18.702], [-5.44, -7.199, 18.713], [0.267, -9.9, 18.716], [-3.104, -2.182, 18.824], [-5.006, -10.263, 18.83], [-5.737, -4.102, 18.83], [-0.027, -6.798, 18.848], [-2.246, -11.617, 18.858], [-0.337, -3.534, 18.861], [-3.273, -10.164, 20.069], [-1.37, -2.079, 20.06], [-2.963, -13.319, 20.063], [-1.054, -5.238, 20.075], [-0.726, -8.369, 20.083], [-6.445, -5.673, 20.066], [-0.407, -11.498, 20.083], [-6.111, -8.807, 20.086], [-3.899, -3.88, 20.083], [1.82, -6.574, 20.092], [-1.123, -13.202, 21.286], [0.792, -5.123, 21.295], [-1.438, -9.93, 21.318], [0.473, -1.854, 21.298], [-4.069, -11.855, 21.33], [-2.168, -3.778, 21.321], [-1.725, -6.838, 21.444], [-3.638, -14.915, 21.424], [-4.35, -8.759, 21.462], [1.343, -11.442, 21.444], [-4.678, -5.488, 21.454], [1.04, -8.183, 21.468], [-5.72, -4.029, 22.654], [0.016, -6.737, 22.673], [-5.387, -7.191, 22.668], [0.312, -9.885, 22.684], [-3.18, -2.236, 22.676], [-5.049, -10.326, 22.697], [-2.844, -5.382, 22.683], [2.884, -8.068, 22.69], [-2.518, -8.53, 22.72], [-0.621, -0.441, 22.677]]}, "structure_relaxed_in_r2scan": {"lattice_angstrom": [[-7.62, -5.388, 0.0], [3.81, -10.776, 0.0], [-1.001, -3.503, 42.151]], "species": ["Nb", "Nb", "Nb", "Nb", "Nb", "Nb", "Nb", "Nb", "Nb", "Nb", "Nb", "Nb", "C", "C", "C", "C", "C", "C", "C", "C", "C", "C", "Nb", "Nb", "Nb", "Nb", "Nb", "Nb", "Nb", "Nb", "Nb", "Nb", "Nb", "Nb", "S", "S", "S", "S", "S", "S", "S", "Zn", "Zn", "Zn", "Zn", "Zn", "Zn", "Zn", "S", "Zn", "S", "S", "S", "S", "Zn", "S", "S", "S", "Zn", "S", "Zn", "Zn", "Zn", "S", "Zn", "Zn", "Zn", "Zn", "Zn", "Zn", "S", "S", "S", "S", "S", "S", "S", "S", "S", "S", "Zn", "Zn", "Zn", "Zn", "Zn", "S", "S", "S", "S", "S", "Zn", "Zn", "Zn", "Zn", "Zn", "S", "S", "S", "S", "S", "Zn", "Zn", "Zn", "Zn", "Zn", "S", "S", "S", "S", "S", "Zn", "Zn", "Zn", "Zn", "Zn", "S", "S", "S", "S", "S", "Zn", "Zn", "Zn", "Zn", "Zn", "S", "S", "S", "S", "S", "Zn", "Zn", "Zn", "Zn", "Zn", "S", "S", "S", "S", "S", "Zn", "Zn", "Zn", "Zn", "Zn", "S", "S", "S", "Zn", "Zn", "Zn", "S", "S", "Zn", "Zn", "Zn", "Zn", "Zn", "S", "S", "Zn", "S", "Zn", "S", "S", "Zn", "Zn", "Zn", "S", "S", "S", "S", "S", "S", "Nb", "Nb", "Nb", "Nb", "Nb", "Nb", "Nb", "Nb", "Nb", "Nb", "Nb", "Nb", "C", "C", "C", "C", "C", "C", "C", "C", "C", "C", "Nb", "Nb", "Nb", "Nb", "Nb", "Nb", "Nb", "Nb", "Nb", "Nb", "Nb", "Nb", "C", "C", "C", "C", "C", "C", "C", "C", "C", "C", "Nb", "Nb", "Nb", "Nb", "Nb", "Nb", "Nb", "Nb", "Nb", "Nb", "Nb", "Nb", "C", "C", "C", "C", "C", "C", "C", "C", "C", "C", "Nb", "Nb", "Nb", "Nb", "Nb", "Nb", "Nb", "Nb", "Nb", "Nb", "Nb", "Nb", "C", "C", "C", "C", "C", "C", "C", "C", "C", "C"], "cartesian_positions_angstrom": [[0.927, -11.095, -18.255], [-4.448, -11.647, -18.256], [-4.762, -8.39, -18.259], [-1.677, -13.008, -18.261], [-2.546, -3.568, -18.266], [0.24, -4.929, -18.217], [-4.198, -14.733, -18.157], [-5.027, -5.276, -18.133], [0.656, -7.996, -18.129], [-0.07, -1.847, -18.107], [-1.953, -9.892, -18.116], [-2.263, -6.636, -18.021], [2.701, -11.068, -16.913], [2.396, -7.921, -16.904], [-2.697, -11.458, -16.897], [-2.342, -14.608, -16.932], [-5.866, -6.966, -16.925], [-0.786, -3.377, -16.866], [-3.322, -5.207, -16.824], [-0.118, -9.697, -16.874], [-2.958, -8.328, -16.846], [-0.438, -6.536, -16.805], [-6.88, -5.481, -15.838], [-3.375, -13.103, -15.805], [1.657, -9.6, -15.714], [-1.882, -1.909, -15.647], [1.068, -3.314, -15.675], [-4.18, -6.912, -15.646], [-3.714, -9.902, -15.63], [-1.462, -4.93, -15.622], [-0.976, -11.322, -15.613], [-1.109, -8.271, -15.633], [1.328, -6.504, -15.572], [-4.414, -3.707, -15.537], [-5.313, -5.373, -13.938], [0.335, -4.927, -13.956], [-1.832, -13.047, -13.926], [-4.877, -8.53, -13.88], [-1.96, -9.844, -13.893], [0.924, -8.244, -13.808], [-2.519, -3.507, -13.784], [-0.215, -1.236, -13.657], [-4.27, -11.579, -13.569], [0.827, -11.274, -13.531], [-2.433, -6.482, -13.456], [-5.504, -8.065, -11.569], [-1.856, -13.196, -11.542], [-1.969, -2.826, -11.463], [0.047, -1.588, -11.434], [1.632, -7.927, -11.413], [-3.959, -12.14, -11.382], [-3.637, -6.703, -11.373], [0.147, -11.99, -11.404], [-0.189, -6.599, -11.307], [-1.859, -7.929, -10.75], [-5.702, -3.98, -9.73], [1.934, -9.406, -9.615], [-5.698, -9.382, -9.6], [0.031, 0.006, -9.675], [-1.916, -4.004, -9.483], [-3.802, -5.322, -9.509], [-3.906, -10.805, -9.474], [-0.001, -5.322, -9.445], [-1.904, -9.606, -9.331], [0.108, -10.788, -9.442], [-1.908, -13.51, -7.706], [1.9, -8.112, -7.64], [-5.712, -8.052, -7.665], [-1.87, -2.645, -7.599], [-1.908, -8.069, -7.529], [0.023, -1.284, -7.69], [-3.805, -6.708, -7.625], [0.01, -6.738, -7.584], [-3.82, -12.164, -7.606], [0.0, -12.151, -7.588], [-1.915, -9.448, -5.68], [-1.887, -4.031, -5.722], [1.902, -9.442, -5.728], [-5.711, -9.406, -5.752], [-1.901, -14.806, -5.753], [0.016, -5.378, -5.691], [0.012, -0.003, -5.724], [-3.828, -10.787, -5.712], [-3.804, -5.373, -5.702], [-0.003, -10.782, -5.699], [0.0, -6.735, -3.81], [0.0, -1.347, -3.81], [-3.81, -12.123, -3.81], [-3.81, -6.735, -3.81], [0.0, -12.123, -3.81], [-5.715, -8.082, -3.81], [-1.905, -13.47, -3.81], [-1.905, -8.082, -3.81], [-1.905, -2.694, -3.81], [1.905, -8.082, -3.81], [-5.715, -9.429, -1.905], [-1.905, -14.817, -1.905], [-1.905, -9.429, -1.905], [-1.905, -4.041, -1.905], [1.905, -9.429, -1.905], [-3.81, -5.388, -1.905], [0.0, -10.776, -1.905], [0.0, -5.388, -1.905], [3.81, -10.776, -1.905], [-3.81, -10.776, -1.905], [-3.81, -6.735, 0.0], [0.0, -12.123, 0.0], [0.0, -6.735, 0.0], [0.0, -1.347, 0.0], [-3.81, -12.123, 0.0], [-1.905, -2.694, 0.0], [1.905, -8.082, 0.0], [-5.715, -8.082, 0.0], [-1.905, -13.47, 0.0], [-1.905, -8.082, 0.0], [-1.905, -4.041, 1.905], [1.905, -9.429, 1.905], [-5.715, -9.429, 1.905], [-1.905, -14.817, 1.905], [-1.905, -9.429, 1.905], [3.81, -10.776, 1.905], [-3.81, -10.776, 1.905], [-3.81, -5.388, 1.905], [0.0, -10.776, 1.905], [0.0, -5.388, 1.905], [0.0, -1.347, 3.81], [-3.81, -12.123, 3.81], [-3.81, -6.735, 3.81], [0.0, -12.123, 3.81], [0.0, -6.735, 3.81], [-1.905, -13.47, 3.81], [-1.905, -8.082, 3.81], [-1.905, -2.694, 3.81], [1.905, -8.082, 3.81], [-5.715, -8.082, 3.81], [-1.933, -14.805, 5.723], [-1.891, -9.471, 5.658], [-1.938, -4.056, 5.688], [1.905, -9.43, 5.716], [-5.704, -9.431, 5.701], [0.014, -10.823, 5.776], [-0.007, -5.35, 5.696], [3.793, -10.786, 5.733], [-3.802, -10.794, 5.747], [-3.845, -5.395, 5.734], [0.025, -6.734, 7.547], [-0.089, -1.425, 7.6], [-3.844, -6.765, 7.618], [1.94, -8.009, 7.572], [-1.885, -8.061, 7.489], [-5.765, -8.067, 7.593], [-0.0, -12.163, 7.717], [-3.784, -12.046, 7.745], [-1.929, -13.466, 7.648], [-1.948, -2.856, 7.692], [-3.707, -10.347, 9.423], [-0.162, -0.074, 9.448], [-0.08, -5.534, 9.518], [-5.802, -4.232, 9.419], [1.856, -9.389, 9.436], [-0.145, -10.627, 9.487], [-5.841, -9.448, 9.475], [-3.73, -5.436, 9.557], [-1.822, -9.123, 9.462], [-1.859, -4.134, 9.574], [-2.426, -14.08, 11.469], [2.426, -8.635, 11.513], [-6.235, -8.701, 11.6], [-3.649, -6.922, 11.797], [0.061, -6.608, 11.788], [-0.519, -0.594, 11.829], [-0.341, -11.376, 11.843], [-3.451, -10.328, 11.886], [-3.787, -3.826, 12.008], [-1.763, -6.83, 13.556], [-1.522, -10.058, 13.553], [-4.217, -8.65, 13.575], [1.391, -11.285, 13.576], [-3.746, -14.997, 13.637], [-4.575, -5.54, 13.673], [0.411, -1.87, 13.708], [-1.082, -13.13, 13.69], [-4.01, -11.773, 13.716], [0.72, -5.073, 13.718], [-2.082, -3.611, 13.721], [1.005, -8.121, 13.718], [-2.22, -11.623, 14.834], [-5.055, -10.302, 14.836], [-5.716, -3.999, 14.836], [0.32, -9.83, 14.807], [-3.116, -2.174, 14.856], [-2.815, -5.311, 14.843], [-5.377, -7.185, 14.828], [-0.259, -3.57, 14.883], [2.85, -8.055, 14.879], [-0.001, -6.673, 14.913], [-0.379, -11.415, 16.078], [-6.033, -8.742, 16.08], [-2.991, -13.319, 16.097], [-1.103, -5.229, 16.111], [-3.882, -3.878, 16.122], [1.836, -6.601, 16.14], [-6.389, -5.617, 16.178], [-0.674, -8.309, 16.217], [-3.605, -6.966, 16.241], [2.102, -9.661, 16.225], [-3.292, -10.222, 16.255], [-1.369, -2.134, 16.238], [-4.631, -5.514, 17.452], [1.069, -8.214, 17.465], [-4.307, -8.66, 17.463], [1.389, -11.356, 17.45], [-2.09, -3.712, 17.473], [-3.998, -11.797, 17.472], [-1.77, -6.845, 17.479], [-3.679, -14.928, 17.465], [-1.458, -10.007, 17.464], [0.457, -1.938, 17.477], [-2.484, -8.549, 18.681], [-0.58, -0.471, 18.653], [-2.794, -5.289, 18.696], [-4.698, -13.362, 18.693], [-5.432, -7.219, 18.697], [0.279, -9.909, 18.692], [-3.084, -2.174, 18.828], [-4.982, -10.256, 18.837], [-5.737, -4.111, 18.834], [-0.02, -6.809, 18.848], [-2.224, -11.61, 18.861], [-0.326, -3.525, 18.871], [-3.251, -10.164, 20.075], [-1.355, -2.08, 20.067], [-2.949, -13.316, 20.048], [-1.045, -5.242, 20.058], [-0.713, -8.374, 20.069], [-6.432, -5.677, 20.057], [-0.396, -11.5, 20.077], [-6.098, -8.805, 20.077], [-3.894, -3.882, 20.059], [1.828, -6.574, 20.068], [-1.119, -13.213, 21.265], [0.801, -5.131, 21.256], [-1.416, -9.927, 21.291], [0.487, -1.85, 21.269], [-4.057, -11.875, 21.312], [-2.164, -3.791, 21.309], [-1.706, -6.828, 21.434], [-3.63, -14.911, 21.41], [-4.351, -8.766, 21.455], [1.355, -11.454, 21.435], [-4.671, -5.485, 21.455], [1.053, -8.192, 21.461], [-5.704, -4.032, 22.646], [0.036, -6.744, 22.653], [-5.374, -7.192, 22.647], [0.326, -9.893, 22.67], [-3.172, -2.243, 22.656], [-5.048, -10.324, 22.681], [-2.832, -5.384, 22.667], [2.894, -8.071, 22.677], [-2.508, -8.534, 22.688], [-0.611, -0.435, 22.656]]}}], "notes_on_the_results": {"notes": ["in cells 1, 2 and 3 the two interfaces together are rich in the semiconductor's anions, as the search could choose among a face's endings and add atoms; a real contact with fewer to draw on could have another barrier", "the search could add or remove atoms at the chemical potentials given, as if from a reservoir, and the interface energy includes what that gained; had the two crystals been their only source, with pure elements left over, the same cells would give 1.90 J/m², or less if those elements reacted in turn", "the calculated gap is 0.2 to 0.4 eV narrower than the measured one"]}, "run_times": ["structure search with the learned potential PET-MAD, 8 runs (136 to 273 atoms): 591 to 1,388 s each on 16 vCPUs (AMD EPYC).", "r²SCAN relaxation in our DFT code, 3 runs (254 to 273 atoms): 280 to 1,180 s each on 60 vCPUs (AMD EPYC, Intel Xeon).", "r²SCAN single point in our DFT code (254 atoms): 795 s on 60 vCPUs (AMD EPYC).", "r²SCAN single point in our DFT code, 2 runs (262 to 273 atoms): 208 to 506 s each on 60 vCPUs (AMD EPYC, Intel Xeon)."]}